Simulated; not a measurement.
{"formula": "Fe(SeO4)F", "space_group": "C2/c", "property": "magnetic ground state among collinear orders", "method": {"name": "r²SCAN+U (U = 2.5 eV on Fe)", "program": "dft", "known_error": "On oxides and halides with a U in our tests, it told rightly whether a magnet has a net moment or is an antiferromagnet in 158 of 184, missed measured ordered moments by 0.3 μB on average, and gave an order to 10 of 11 that really have none. Its competing phases and elements may have used one too. Put on one zero, their energies agreed within 0.13 meV per atom in nine of ten, but about one magnetic run in fifty ended in another state."}, "notes": ["The moments are spins alone, and a site's is that within a sphere whose radius is about 0.4 of its atom's shortest bond.", "A label such as O1 counts that element's sites, in the structure's order.", "In our tests on oxides, the gap in r²SCAN with a U missed measured ones by 0.5 eV on average, and was about as often too wide as too narrow."], "caution": "Some of these results are doubtful; see the notes after them.", "values": {"magnetic_order": "antiferromagnetic", "kind_of_order_is_decided_in_this_method": true, "net_moment_μB_per_formula_unit": 0.0, "site_moments_μB": {"Fe": [4.04, -4.04], "O1": [0.06, -0.06], "O2": [0.06, -0.06]}, "list_of_orders": [{"order": "the ground state's order (spins opposed in all of the Fe–Fe pairs at 3.76 Å, none at 5.25 Å and all at 5.27 Å)", "energy_meV_per_magnetic_atom": -59}, {"order": "spins opposed in all of the Fe–Fe pairs at 3.76 Å, all at 5.25 Å and none at 5.27 Å", "energy_meV_per_magnetic_atom": -59}, {"order": "spins opposed in all of the Fe–Fe pairs at 3.76 Å, half at 5.25 Å and half at 5.27 Å", "energy_meV_per_magnetic_atom": -47}, {"order": "spins opposed in half of the Fe–Fe pairs at 3.76 Å, half at 5.25 Å and all at 5.27 Å", "energy_meV_per_magnetic_atom": -35}, {"order": "parallel spins", "energy_meV_per_magnetic_atom": 0}]}, "structure": {"cell": {"a": 7.587, "b": 7.308, "c": 7.513, "beta": 120.13}, "sites": [["Fe", "4a", 0, 0, 0], ["Se", "4e", 0, 0.3881, 0.25], ["O", "8f", 0.0185, 0.2639, 0.4416], ["O", "8f", 0.1975, 0.4757, 0.8385], ["F", "4e", 0, 0.9303, 0.25]], "relaxed_in": "r²SCAN+U (U = 2.5 eV on Fe)", "starting_structure": "a calculated one, made by putting other elements into a structure from the Materials Project or the Crystallography Open Database and relaxing it with the learned potential PET-OMat"}, "ground_state": {"method": "r²SCAN+U", "program": "dft", "energy_above_hull_meV_per_atom": 0}, "notes_on_the_results": {"notes": ["By their coarse meshes of k-points, the list's energies can be several meV off.", "Spins are opposed in all of the Fe–Fe pairs at 3.76 Å and in none at 5.25 Å. The spins form alternating (1 0 −1) layers, 3.3 Å apart. The pairs that F bridges at over 140° are Fe–F–Fe at 3.76 Å (150°), all opposed.", "This is the lowest state found from 11 collinear starts. The list's distances and energies, per Fe, are from rougher runs with fewer k-points, on the structure relaxed from parallel spins. With the two compared states relaxed and with the full k-points, this state lies 60 meV per Fe below parallel spins. The list leaves out further states, from −31 up."]}}